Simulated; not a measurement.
{"formula": "HfTi2Pd4As4", "space_group": "Pm", "property": "orbital make-up of the electronic states", "method": {"name": "r²SCAN, with Löwdin's projections of the states", "program": "our DFT code", "known_error": "In our tests on 61 crystals, our DFT code and VASP agreed within 0.05 eV on a centre and 1 point on a share nine times in ten, but another choice of orbitals often changes a share by 10 to 60% of itself, and typically moves a centre by 0.1 eV, or by 0.3 for an early metal's d and 0.7 for a metal's p."}, "notes": ["Our DFT code projects the states on free atoms' orbitals, made orthogonal by Löwdin's method, and our own script averages over energy, so counts and shares are approximate.", "A shell's centre is the mean energy of the middle 80% of its filled states, over all its element's atoms, and its marks are the means around their 10% and 90% points. Its count includes its share of the bonds, so a formally empty shell has one too.", "Energies are from the Fermi level, and states are counted down to −12 eV, or −17 for Hf 5d, Ti 3d, As 4s and As 4p. A shell may have gaps between its marks, so its centre is a mean and needn't be a level. Weight in a distant band can pull a mark far out, and the centre too.", "Densities of states are of both spins, and are converged to about 5%, except beside narrow peaks and in dips. Those at the Fermi level are averaged over about 0.1 eV, so beside a steep edge they take in its tail.", "The rest of the states lies in shells that aren't named, such as most elements' outer s, or in no orbital, as between the atoms. Most metals' empty p shells aren't projected on, so their neighbours' counts and shares take in part of that weight.", "These states are calculated without spin–orbit coupling, which would split Hf 5d."], "structure": {"cell": {"a": 6.463, "b": 3.827, "c": 7.606, "beta": 91.13}, "sites": [["Hf", "1a", 0, 0, 0], ["Ti", "1a", 0.4987, 0, 0.1315], ["Ti", "1b", 0.9141, 0.5, 0.6228], ["Pd", "1a", 0.0887, 0, 0.373], ["Pd", "1a", 0.597, 0, 0.7424], ["Pd", "1b", 0.3064, 0.5, 0.875], ["Pd", "1b", 0.8181, 0.5, 0.2499], ["As", "1a", 0.1905, 0, 0.6836], ["As", "1a", 0.6786, 0, 0.4317], ["As", "1b", 0.2401, 0.5, 0.2001], ["As", "1b", 0.7078, 0.5, 0.934]], "relaxed_in": "r²SCAN", "starting_structure": "a calculated one from the Open Quantum Materials Database"}, "values": {"filled_shells": {"Hf 5d": {"electrons_per_atom": 3.1, "centre_eV": -3.28, "lower_mark_eV": null, "upper_mark_eV": -0.7}, "Ti 3d": {"electrons_per_atom": 2.9, "centre_eV": -2.22, "lower_mark_eV": -5.9, "upper_mark_eV": -0.6}, "Pd 4d": {"electrons_per_atom": 9.2, "centre_eV": -3.79, "lower_mark_eV": -5.7, "upper_mark_eV": -1.7}, "As 4s": {"electrons_per_atom": 1.6, "centre_eV": -12.04, "lower_mark_eV": -13.0, "upper_mark_eV": -6.9}, "As 4p": {"electrons_per_atom": 3.7, "centre_eV": -4.17, "lower_mark_eV": -6.4, "upper_mark_eV": -1.1}}, "states_at_the_fermi_level_per_eV_per_atom": 0.14, "mean_states_per_eV_per_atom_in_ranges_from_the_fermi_level": {"−1.5 to 0 eV": 0.52, "−0.3 to 0 eV": 0.15, "0 to 0.3 eV": 0.37, "0 to 1.5 eV": 0.76}, "shares_at_the_fermi_level_percent": {"Ti 3d": 48, "Pd 4d": 17, "As 4p": 16, "Hf 5d": 13, "As 4s": 1, "the rest": 4}, "states_at_the_fermi_level_per_eV_per_atom_of_its_element": {"Hf 5d": 0.21, "Ti 3d": 0.38, "Pd 4d": 0.068, "As 4s": 0.003, "As 4p": 0.063}}, "ground_state": {"method": "r²SCAN", "program": "our DFT code", "energy_above_hull_meV_per_atom": 30, "magnetic_order": "none"}, "notes_on_the_results": {"notes": ["Part of Hf 5d lies far down, among the s bands, which pull its lower mark down to −8.5 eV, so that isn't given as a value.", "Within 1.5 eV of the Fermi level the density of states, per eV and atom and averaged over about 0.1 eV, is highest (1.09) at +1.20 eV. Within 1.5 eV of the Fermi level it is lowest (0.13) at −0.05 eV."]}, "run_times": {"this_property": ["Our DFT code, r²SCAN single point with density of states (11 atoms, 270 k-points, 1,530-point k-mesh for the density of states): 93 s on 16 vCPUs (AMD EPYC)."]}}